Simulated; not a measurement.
{"formula": "Ca2NiAl3", "space_group": "P6_3/mmc", "property": "orbital make-up of the electronic states", "method": {"name": "r²SCAN, with Löwdin's projections of the states", "program": "our DFT code", "known_error": "In our tests on 61 crystals, our DFT code and VASP agreed within 0.05 eV on a centre and 1 point on a share nine times in ten, but another choice of orbitals often changes a share by 10 to 60% of itself, and typically moves a centre by 0.1 eV, or by 0.3 for an early metal's d and 0.7 for a metal's p."}, "notes": ["Our DFT code projects the states on free atoms' orbitals, made orthogonal by Löwdin's method, and our own script averages over energy, so counts and shares are approximate.", "A shell's centre is the mean energy of the middle 80% of its filled states, over all its element's atoms, and its marks are the means around their 10% and 90% points. Its count includes its share of the bonds, so a formally empty shell has one too.", "Energies are from the Fermi level, and states are counted down to −12 eV, or −17 for Al 3p. A shell may have gaps between its marks, so its centre is a mean and needn't be a level. Weight in a distant band can pull a mark far out, and the centre too.", "Densities of states are of both spins, and are converged to about 5%, except beside narrow peaks and in dips. Those at the Fermi level are averaged over about 0.1 eV, so beside a steep edge they take in its tail.", "The rest of the states lies in shells that aren't named, such as most elements' outer s, or in no orbital, as between the atoms. Most metals' empty p shells aren't projected on, so their neighbours' counts and shares take in part of that weight.", "The empty d shell of Ca is projected on for the shares, and not for the counts.", "The d shell of Ca is wide enough to take in part of the neighbours' states, so its weight at the Fermi level can be too high."], "structure": {"cell": {"a": 5.591, "c": 8.58}, "sites": [["Ca", "4f", "1/3", "2/3", 0.0567], ["Ni", "2a", 0, 0, 0], ["Al", "6h", 0.841, 0.682, 0.25]], "relaxed_in": "r²SCAN", "starting_structure": "a calculated one from the Alexandria database"}, "values": {"filled_shells": {"Ni 3d": {"electrons_per_atom": 8.9, "centre_eV": -1.79, "lower_mark_eV": -2.5, "upper_mark_eV": -1.1}, "Al 3p": {"electrons_per_atom": 2.7, "centre_eV": -2.58, "lower_mark_eV": -6.1, "upper_mark_eV": -0.5}}, "states_at_the_fermi_level_per_eV_per_atom": 0.45, "mean_states_per_eV_per_atom_in_ranges_from_the_fermi_level": {"−1.5 to 0 eV": 0.6, "−0.3 to 0 eV": 0.35, "0 to 0.3 eV": 0.41, "0 to 1.5 eV": 0.47}, "shares_at_the_fermi_level_percent": {"Al 3p": 48, "Ca 3d": 23, "Ni 3d": 18, "the rest": 12}, "states_at_the_fermi_level_per_eV_per_atom_of_its_element": {"Ca 3d": 0.3, "Ni 3d": 0.47, "Al 3p": 0.43}}, "ground_state": {"method": "r²SCAN", "program": "our DFT code", "energy_above_hull_meV_per_atom": 36, "magnetic_order": "none"}, "notes_on_the_results": {"notes": ["Within 1.5 eV of the Fermi level the density of states, per eV and atom and averaged over about 0.1 eV, is highest (1.09) at the lower end of that range. Within 1.5 eV of the Fermi level it is lowest (0.29) at +0.45 eV."]}, "run_times": {"this_property": ["Our DFT code, r²SCAN single point with density of states, 2 runs (12 atoms, 256 k-points, 1,568-point k-mesh for the density of states): 10 to 12 s each on 16 vCPUs (AMD EPYC).", "Of these, the runs added for the analysis of the shells (methods run: r²SCAN) used 3.2 vCPU-minutes.", "Of these, the runs added for the analysis of the Fermi level (methods run: r²SCAN) used 2.7 vCPU-minutes.", "A calculation may also rest on runs that weren't added for it."]}}